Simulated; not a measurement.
{"formula": "RuSbO4", "space_group": "P2/c", "property": "magnetic ground state among collinear orders", "method": {"name": "r²SCAN", "program": "dft", "known_error": "On insulators without a U in our tests, it told rightly whether a magnet has a net moment or is an antiferromagnet in 124 of 135, missed measured ordered moments by 0.4 μB on average, and gave an order to 9 of 22 that really have none. Its competing phases and elements may have used any of our builds. Put on one zero, their energies agreed within 0.13 meV per atom in nine of ten, but about one magnetic run in fifty ended in another state."}, "notes": ["The moments are spins alone, and a site's is that within a sphere whose radius is about 0.4 of its atom's shortest bond. That holds only a third to three quarters of a 4d or 5d ion's spin.", "A label such as O1 counts that element's sites, in the structure's order.", "The values with spin–orbit coupling rest on a further run, with no atom moved and the spins started along c. All the others leave it out.", "The magnetic orders were compared without spin–orbit coupling, which is strong on Ru, and can change which is lowest."], "caution": "Some of these results are doubtful; see the notes after them.", "structure": {"cell": {"a": 4.596, "b": 5.641, "c": 5.171, "beta": 90.18}, "sites": [["Ru", "2e", 0, 0.1438, 0.25], ["Sb", "2f", 0.5, 0.6599, 0.25], ["O", "4g", 0.2404, 0.1082, 0.5815], ["O", "4g", 0.2718, 0.3903, 0.0771]], "relaxed_in": "r²SCAN", "starting_structure": "a calculated one from the Open Quantum Materials Database"}, "values": {"magnetic_order": "antiferromagnetic", "kind_of_order_is_decided_in_this_method": true, "net_moment_μB_per_formula_unit": 0.0, "site_moments_μB": {"Ru": [0.63, -0.63], "O1": [0.05, -0.05, 0.0]}, "with_spin_orbit": {"sizes_of_spin_moments_μB": {"Ru": 0.62}}, "without_it_on_the_same_k_points": {"sizes_of_spin_moments_μB": {"Ru": 0.63}}, "list_of_orders": [{"order": "spins opposed in none of the Ru–Ru pairs at 3.05 Å, all at 4.61 Å, none at 4.77 Å and none at 5.64 Å", "energy_meV_per_magnetic_atom": -2.4}, {"order": "spins opposed in none of the Ru–Ru pairs at 3.05 Å, all at 4.61 Å, all at 4.77 Å and all at 5.64 Å", "energy_meV_per_magnetic_atom": -0.4}, {"order": "parallel spins", "energy_meV_per_magnetic_atom": 0}, {"order": "spins opposed in none of the Ru–Ru pairs at 3.05 Å, none at 4.61 Å, all at 4.77 Å and all at 5.64 Å", "energy_meV_per_magnetic_atom": 1.9}, {"order": "the ground state's order (spins opposed in half of the Ru–Ru pairs at 3.05 Å, all at 4.61 Å, half at 4.77 Å and none at 5.64 Å)", "energy_meV_per_magnetic_atom": 7.8}, {"order": "spins opposed in all of the Ru–Ru pairs at 3.05 Å, all at 4.61 Å, none at 4.77 Å and all at 5.64 Å", "energy_meV_per_magnetic_atom": 22}]}, "ground_state": {"method": "r²SCAN", "program": "dft", "energy_above_hull_meV_per_atom": 79}, "notes_on_the_results": {"notes": ["By their coarse meshes of k-points, the list's energies can be several meV off.", "The crystal lies 79 meV per atom above another structure of this formula, one from Alexandria in space group I4_1md.", "Spins are opposed in half of the Ru–Ru pairs at 3.05 Å. The spins form (101) layers 1.7 Å apart, two up and two down.", "This is the lowest state found from 14 collinear starts. The list's distances and energies, per Ru, are from rougher runs with fewer k-points, on the structure relaxed from parallel spins. With the two compared states relaxed and with the full k-points, this state lies 3.3 meV per Ru below parallel spins. The order that is lowest in the list ends 0.9 meV per Ru above this one. The list leaves out further states, from +8.6 up.", "In its magnetic order, a distortion strains the crystal by up to 1.0% and shifts atoms by up to 0.03 Å, which is averaged out in the structure that is given.", "Without a U, the gap in r²SCAN of a compound with moments on an open d shell can be several times too narrow."]}}